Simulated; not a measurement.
{"formula": "Sc3Ni2Sn4", "space_group": "C2/m", "property": "optical response and colour of a metal", "method": {"name": "r²SCAN", "program": "dft", "known_error": "In our tests on 21 metals, its reflectance near 633 nm missed the measured one by 4 percentage points in the median, but by 19 to 28 in copper, TiN and AuAl₂, and in an earlier test by 38 in VN."}, "notes": ["The spectrum is that of independent particles, without local fields or spin–orbit coupling. The free electrons' damping isn't calculated, but taken as 0.1 eV. The transitions between bands are smeared by 0.1 eV, and their lifetimes, which would smooth peaks and dips, are left out.", "A reflectance is a flat surface's at normal incidence, and the colour is that of its mirror reflection in daylight. They and ε are means over polarisations. The film is free-standing and has that mean ε, and the sunlight is AM1.5G. The sphere is far smaller than the wavelength, and a value for a range is a mean over photon energy. The dip is the lowest clear local minimum from 390 to 750 nm, and its place is only rough.", "The lowest plasmon is taken as the first energy at which ε₁ rises through zero with an ε₂ under 2, or under 5 if that zero is sharp. The strongest peak of energy loss can lie far higher. Over 8 eV ε₁ often grazes zero, so the plasmon can be many eV wide, and another zero could have counted. Its energy hasn't been tested against measurement."], "structure": {"cell": {"a": 10.972, "b": 4.237, "c": 8.202, "beta": 106}, "sites": [["Sc", "2a", 0, 0, 0], ["Sc", "4i", 0.3655, 0, 0.3186], ["Ni", "4i", 0.2925, 0, 0.6025], ["Sn", "4i", 0.0774, 0, 0.378], ["Sn", "4i", 0.302, 0, 0.9162]], "relaxed_in": "r²SCAN", "starting_structure": "a guess, made by putting other elements into a known structure and scaling its cell"}, "values": {"unscreened_plasma_energy_of_free_electrons_eV": 2.92, "least_unscreened_plasma_energy_over_polarisations_eV": 1.94, "polarisation_of_plasmon_and_onset": "in the direction in which the crystal conducts best", "lowest_plasmon_eV": 14.46, "interband_onset_eV": null, "reflectance_percent": {"450 nm": 50, "550 nm": 49, "633 nm": 48, "650 nm": 48}, "permittivity_at_633_nm": {"ε1": 7.2, "ε2": 18}, "dip_in_reflectance": {"wavelength_nm": 700, "reflectance_percent": 47}, "interband_ε2": {"0.5 eV": 37, "0.75 eV": 33, "1 eV": 25, "1.25 eV": 25, "1.5 eV": 20, "2 eV": 18, "3 eV": 16, "5 eV": 9.8}, "colour_CIELAB": {"L*": 75, "a*": -1, "b*": -1, "C*": 2}, "sunlight_absorbed_by_an_opaque_piece_percent": 48, "daylight_through_a_10_nm_film_percent": 23, "width_of_hyperbolic_range_eV": 0.0, "absorption_of_a_small_sphere_in_water_um2_per_um3": {"400 to 700 nm": 12, "700 to 1350 nm": 5.7}, "mean_interband_ε2_from_800_to_2500_nm": 27}, "ground_state": {"method": "r²SCAN", "program": "dft", "energy_above_hull_meV_per_atom": 40, "magnetic_order": "none"}, "notes_on_the_results": {"notes": ["The free electrons' plasma energy is 2.92 eV (3.5 along b, 3.1 at 9° from a and 1.9 nearly perpendicular to the ab plane). The plasmon is given for light polarised in the direction in which the crystal conducts best. That polarisation's ε₁ first rises through zero at 1.00 eV, but with an ε₂ of 24 that is too damped to count as a plasmon. The lowest zero that is sharp, or has little loss, is the plasmon at 14.46 eV.", "For light polarised in the direction in which the crystal conducts best, the ε₂ of the transitions between bands is already over 1 at 0.3 eV, the lowest energy that is looked at, so no onset is given. A clear window, in which it stays under 1 just above the plasmon, is looked for only where the plasmon lies under 5 eV.", "At 633 nm, depending on the polarisation, the reflectance runs from 46 to 51%, a contrast of 5 points.", "The absorption of a small sphere of it in water has no strong, clear peak between 0.5 and 5 eV, but rises to 55 μm² per μm³ by 5 eV. The sphere's plasmon needs ε₁ near −3.5 and a small ε₂.", "From 2.76 eV to 4.15 eV, ε₁ is negative for one polarisation and positive for another, and that is the widest of several such stretches. But to count as hyperbolic it has to be larger in size than ε₂ in both, and no such range is 0.05 eV wide. Within that stretch it comes nearest at 3.08 eV, where ε is −2.1 + 15i at 11° from a and 3.2 + 16i at 27° from c."]}, "run_times": {"this_property": ["r²SCAN single point with independent-particle optics (9 atoms, 384 k-points, 142 bands, k·p interpolation between the k-points): 47 s on 16 vCPUs (AMD EPYC)."]}}